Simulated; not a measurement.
{"formula": "Al8SbAs7", "space_group": "F-43m", "property": "a dopant's or impurity's charge states, levels and formation energy", "of": {"defect": "Co on Al's site", "site": ["Al", "16e", 0.13, 0.13, 0.13]}, "series": ["Guests on Al's site in Al8SbAs7 (F-43m)", "Co on Al's site in different crystals"], "results": {"r²SCAN": {"method": {"name": "r²SCAN supercell at one k-point, searched from several starting structures in PBEsol, corrected for its size, and set against HSE06's band edges, with the energies of the states that are stable or nearly so from a larger supercell of 128 atoms at four k-points", "program": "VASP 6.6.1 for the supercells and the alignment of the band edges, and our DFT code for the host's permittivities, gap in HSE06 and competing phases, with our own scripts for the search, the relaxations and the size correction", "known_error": "As it's run here, against 45 measured levels of 3d metals on a site (19 in Si or Ge), this method was 0.21 eV off on average, or 17% of the gap (101% at worst), and mostly too high, where guessing mid-gap is 24% off. Any that it didn't find in the gap (8) count as at its edge. That missed our pass mark, since it often mistook the change from one guest to another. As it's run here, 30 levels of 3d metals were 0.19 eV from measured ones on average, or 22% of their mean depth, and mostly too high. Any that it didn't find in the gap (1) count as at its edge. The tests of the method as it's run here weren't blind: the calculation, and our rules for which values count, were refined after results on those cases had been seen, though nothing was fitted to them. With earlier builds and no larger supercell, a blind test passed our mark on 28 levels of Ti to Cu, nearly all in tetrahedral semiconductors, whose depths were 0.18 eV from measured ones on average (21% of the mean depth), though both in gaps of over 3.5 eV were 0.8 eV too high. Formation energies were checked only for 8 interstitial 3d metals in Si, and were 0.43 eV (16%) from measured ones on average, and mostly too low.", "formation_energies": "They are VASP's, all shifted by under 0.01 eV, which is our DFT code's difference from it on single points at a charge of −1, each with its own elements. That is because VASP's PAW files here are lighter."}, "values": {"host_band_gap_in_HSE06_eV": 1.65, "stable_charges": [0, -1], "further_charges_may_be_stable": true, "transition_levels": [{"charges": "0/-1", "above_valence_band_eV": 0.76, "below_conduction_band_eV": 0.89}], "formation_energy_with_fermi_level_at_valence_band_top_eV": {"+2": 2.18, "0": 2.03, "-1": 2.8, "-2": 4.84}, "formation_energy_with_fermi_level_in_mid_gap_eV": 1.97, "growth_for_these_energies": {"favours_the_defect": "most", "chemical_potentials_from_elements_at_0_K_eV": {"Co": -0.57, "Al": -0.54}, "in_equilibrium_with": ["the phases into which the crystal would decompose, in its place", "solid CoSb₃ from the Materials Project", "solid AlSb from the Materials Project", "solid CoAl from the Materials Project"]}, "unpaired_electrons": {"0": 2, "-1": 3}, "capture_of_a_carrier": {"check_of_the_relaxation_energy": {"method": "r²SCAN in VASP, on its own structures, corrected for each cell's size", "in_the_first_supercell_at_one_k_point_eV": 0.15, "in_128_atoms_with_four_k_points_eV": 0.15}, "charge_before": 0, "captures": "electron", "zero_phonon_line_eV": 0.89, "relaxation_energy_eV": 0.15, "mean_phonon_energy_meV": 37, "huang_rhys_factor": 4.1, "classical_barrier_to_nonradiative_capture_eV": 0.91, "emission_peak_if_radiative_eV": 0.74, "emission_width_at_300_K_eV": 0.22}}, "bader_charges": {"method": "Bader's partition of r²SCAN's density in our DFT code, on VASP's structures and spins, in units of e. They are usually much smaller than formal charges.", "by_the_cell's_charge": {"0": {"guest": 0.42, "atom_that_it_replaces": 2.07, "nearest_neighbours": [{"element": "Sb", "count": 1, "mean_charge": -1.34, "in_the_perfect_crystal": -1.97}, {"element": "As", "count": 3, "mean_charge": -1.75, "in_the_perfect_crystal": -2.09}]}, "−1": {"guest": 0.49, "atom_that_it_replaces": 2.07, "nearest_neighbours": [{"element": "Sb", "count": 1, "mean_charge": -1.64, "in_the_perfect_crystal": -1.97}, {"element": "As", "count": 3, "mean_charge": -1.84, "in_the_perfect_crystal": -2.09}]}}}, "second_code": {"method": "Our DFT code repeated the stable states in r²SCAN as single points on VASP's structures and spins, with its own PAW files and its own energies of the elements. It then searched each for a lower electronic state, with the spin free and the atoms held. The structures, the band edges, any change in a larger supercell and any hydrogen-like estimate are taken from the first calculation, so those aren't checked.", "levels_above_valence_band": {"(0/−1)": {"VASP_eV": 0.76, "dft_eV": 0.74, "difference_as_percent_of_the_gap": -1.1}}, "formation_energy_from_the_elements_in_mid_gap": {"VASP_eV": 1.93, "dft_eV": 1.93, "difference_as_percent": 0.1}, "search_by_charge": {"0": "It found no state more than 0.05 eV lower.", "−1": "It found no state more than 0.05 eV lower."}}}, "HSE06": {"method": {"name": "HSE06 supercell at one k-point, with the atoms relaxed from where r²SCAN left them after a search in PBEsol, and corrected for its size, with r²SCAN's changes of energy in a larger supercell of 128 atoms at four k-points", "program": "Our DFT code, after the semilocal runs in VASP 6.6.1, with our own scripts for the search, the relaxations and the size correction", "known_error": "As it's run here, against 45 measured levels of 3d metals on a site (19 in Si or Ge), this method was 0.18 eV off on average, or 16% of the gap (101% at worst), where guessing mid-gap is 24% off. Any that it didn't find in the gap (7) count as at its edge. That missed our pass mark, since it often mistook the change from one guest to another. As it's run here, 30 levels of 3d metals were 0.18 eV from measured ones on average, or 21% of their mean depth. Any that it didn't find in the gap (5) count as at its edge. The tests of the method as it's run here weren't blind: the calculation, and our rules for which values count, were refined after results on those cases had been seen, though nothing was fitted to them."}, "values": {"host_band_gap_eV": 1.66, "stable_charges": [0, -1], "further_charges_may_be_stable": true, "transition_levels": [{"charges": "0/-1", "above_valence_band_eV": 0.49, "below_conduction_band_eV": 1.17}], "capture_of_a_carrier": {"check_of_the_relaxation_energy": {"method": "r²SCAN in VASP, on its own structures, corrected for each cell's size", "in_the_first_supercell_at_one_k_point_eV": 0.15, "in_128_atoms_with_four_k_points_eV": 0.15}, "charge_before": 0, "captures": "electron", "zero_phonon_line_eV": 1.17, "relaxation_energy_eV": 0.14, "mean_phonon_energy_meV": 37, "huang_rhys_factor": 3.7, "classical_barrier_to_nonradiative_capture_eV": 1.96, "emission_peak_if_radiative_eV": 1.03, "emission_width_at_300_K_eV": 0.21}}}, "DD-RSH-CAM": {"method": {"name": "DD-RSH-CAM supercell at one k-point, with the atoms relaxed from where r²SCAN left them after a search in PBEsol, and corrected for its size, with r²SCAN's changes of energy in a larger supercell of 128 atoms at four k-points", "program": "Our DFT code, after the semilocal runs in VASP 6.6.1, with our own scripts for the search, the relaxations and the size correction", "known_error": "As it's run here, against 42 measured levels of 3d metals on a site (19 in Si or Ge), this method was 0.23 eV off on average, or 19% of the gap (89% at worst), where guessing mid-gap is 24% off. Any that it didn't find in the gap (7) count as at its edge. That missed our pass mark, since it often mistook the change from one guest to another. It gave no value for 3 more. As it's run here, 27 levels of 3d metals were 0.44 eV from measured ones on average, or 51% of their mean depth. We count that as a miss. Any that it didn't find in the gap (7) count as at its edge. It gave no value for 3 more, which may be the harder ones. The tests of the method as it's run here weren't blind: the calculation, and our rules for which values count, were refined after results on those cases had been seen, though nothing was fitted to them."}, "values": {"host_band_gap_eV": 1.78, "stable_charges": [0, -1], "further_charges_may_be_stable": true, "transition_levels": [{"charges": "0/-1", "above_valence_band_eV": 0.49, "below_conduction_band_eV": 1.29, "doubt": "One of its states may have a widely spread carrier, so it is less sure"}]}}}, "agreement": "The functionals r²SCAN, HSE06 and DD-RSH-CAM agree that this defect can turn negative (an acceptor level), and that it is stable at a charge of 0 and −1. A level counts here however deep it is, and needn't dope the crystal. Further charges may be stable in each. The one level that can be compared is (0/−1): r²SCAN, HSE06 and DD-RSH-CAM put it 46%, 30% and 28% of the way up their gaps, and differ by 18% of the gap. These results aren't independent: the hybrids start from r²SCAN's structures and spins, or from each other's, and try no other charge, and r²SCAN takes HSE06's band edges.", "formation_energy_from_the_elements_in_mid_gap": {"about": "The guest comes from its element at 0 K, and any atom that it replaces returns to its own, so no compound limits their chemical potentials. The Fermi level is in the middle of HSE06's gap, and each method has its own lowest charge there. The elements have r²SCAN's structures and magnetic orders in each method, but for weak moments and moves worth under 0.05 eV, and any change that r²SCAN found in a larger supercell is added in each. Unless it's noted otherwise, the r²SCAN and rev-vdW-DF2 values are VASP's, shifted by our DFT code's difference from it on single points in r²SCAN. The HSE06 value comes from the same code and supercells as its levels, with no dispersion forces. The rev-vdW-DF2 value comes from single points in VASP on r²SCAN's structures and spins, at each charge within 0.5 eV of the lowest in r²SCAN. HSE06's and rev-vdW-DF2's formation energies haven't been checked against measurements. The charge in mid-gap is −1 in r²SCAN, −1 in HSE06, 0 in rev-vdW-DF2. HSE06's value rests on elemental Co, and a hybrid is poorly suited to a magnetic metal.", "r²SCAN": {"program": "VASP, shifted towards our DFT code", "charge": -1, "energy_eV": 1.93}, "HSE06": {"program": "our DFT code", "charge": -1, "energy_eV": 1.14, "by_charge_with_fermi_level_at_valence_band_top_eV": {"0": 1.48, "−1": 1.97}}, "rev-vdW-DF2": {"program": "VASP, shifted towards our DFT code", "charge": 0, "energy_eV": 2.06}, "agreement": {"on_the_sign": "they agree", "spread_eV": 0.92, "spread_as_percent_of_the_mean_size": 54}}, "explaining_quantities": {"about": "These are for the first supercell, and the charges that came out stable, except those whose energy is only an estimate. Each functional relaxes from the last one's structure, and stops once it's predicted to gain under 8 meV more (16 in r²SCAN, after its first step), so distances may be a few hundredths of an Å off its own minimum, or still the last one's. One k-point can split bonds that should be equal, by as much as 6% for a soft centre in a narrow gap, and so a splitting of that size doesn't show a real distortion. A guest's move off its site may be false too. Orbitals are Kohn–Sham ones at the supercell's one k-point, which misses the band edges, and count from that functional's own valence-band top with no correction for the cell's charge, so they aren't transition levels. The nearest atoms needn't all be bonded.", "host_band_edges_on_r²SCAN's_structure_with_the_mean_potentials_aligned": {"r²SCAN": {"valence_band_top_eV": 0.0, "conduction_band_bottom_eV": 1.37}, "HSE06": {"valence_band_top_eV": -0.25, "conduction_band_bottom_eV": 1.4}}, "host_static_permittivity_in_r²SCAN_principal_values": [10.5, 10.5, 10.5], "r²SCAN": {"moments_and_shares": "within VASP's atomic spheres", "nearest_atoms_of_the_replaced_atom_Å": {"As": [2.46, 2.46, 2.46], "Sb": [2.59]}, "by_charge": {"0": {"nearest_atoms_Å": {"As": [2.36, 2.36, 2.37], "Sb": [2.51]}, "guest_off_its_site_Å": 0.06, "largest_move_of_a_host_atom_Å": 0.13, "the_cell's_moment_μB": 2, "moment_on_the_guest_μB": 1.91, "highest_filled_orbital": {"eV": 0.09, "percent_on_the_guest": 18}, "lowest_empty_orbital": {"eV": 0.54, "percent_on_the_guest": 28}}, "-1": {"nearest_atoms_Å": {"As": [2.39, 2.39, 2.39], "Sb": [2.53]}, "guest_off_its_site_Å": 0.03, "largest_move_of_a_host_atom_Å": 0.09, "the_cell's_moment_μB": 3, "moment_on_the_guest_μB": 2.22, "highest_filled_orbital": {"eV": 0.44, "percent_on_the_guest": 26}, "lowest_empty_orbital": {"eV": 1.65, "percent_on_the_guest": 80}}}}, "HSE06": {"moments_and_shares": "Hirshfeld's and Voronoi's, in our DFT code", "nearest_atoms_of_the_replaced_atom_Å": {"As": [2.46, 2.46, 2.46], "Sb": [2.58]}, "by_charge": {"0": {"nearest_atoms_Å": {"As": [2.42, 2.42, 2.43], "Sb": [2.6]}, "guest_off_its_site_Å": 0.08, "largest_move_of_a_host_atom_Å": 0.07, "the_cell's_moment_μB": 2, "moment_on_the_guest_μB": 2.34, "highest_filled_orbital": {"eV": -0.02, "percent_on_the_guest": 5}, "lowest_empty_orbital": {"eV": 0.66, "percent_on_the_guest": 12}}, "-1": {"nearest_atoms_Å": {"As": [2.43, 2.43, 2.44], "Sb": [2.55]}, "guest_off_its_site_Å": 0.05, "largest_move_of_a_host_atom_Å": 0.07, "the_cell's_moment_μB": 3, "moment_on_the_guest_μB": 2.51, "highest_filled_orbital": {"eV": 0.27, "percent_on_the_guest": 11}, "lowest_empty_orbital": {"eV": 2.15, "percent_on_the_guest": 7}}}}, "DD-RSH-CAM": {"moments_and_shares": "Hirshfeld's and Voronoi's, in our DFT code", "nearest_atoms_of_the_replaced_atom_Å": {"As": [2.46, 2.46, 2.46], "Sb": [2.58]}, "by_charge": {"0": {"nearest_atoms_Å": {"As": [2.48, 2.48, 2.48], "Sb": [2.7]}, "guest_off_its_site_Å": 0.07, "largest_move_of_a_host_atom_Å": 0.07, "the_cell's_moment_μB": 2, "moment_on_the_guest_μB": 2.72, "highest_filled_orbital": {"eV": -0.07, "percent_on_the_guest": 3}, "lowest_empty_orbital": {"eV": 0.73, "percent_on_the_guest": 9}}, "-1": {"nearest_atoms_Å": {"As": [2.49, 2.49, 2.49], "Sb": [2.61]}, "guest_off_its_site_Å": 0.05, "largest_move_of_a_host_atom_Å": 0.05, "the_cell's_moment_μB": 3, "moment_on_the_guest_μB": 2.81, "highest_filled_orbital": {"eV": 0.17, "percent_on_the_guest": 8}, "lowest_empty_orbital": {"eV": 2.3, "percent_on_the_guest": 2}}}}}, "structure": {"host": {"relaxed_in": "r²SCAN", "relaxed_by": "our DFT code", "cell": {"a": 11.485}, "sites": [["Al", "16e", 0.13, 0.13, 0.13], ["Al", "16e", 0.6246, 0.6246, 0.6246], ["Sb", "4a", 0, 0, 0], ["As", "4b", 0.5, 0.5, 0.5], ["As", "24g", 0.5005, 0.25, 0.25]], "starting_structure": "an ordered model of a disordered alloy, made by putting other elements into a structure from the Materials Project or the Crystallography Open Database and relaxing it with the learned potential PET-OMat"}, "defect_in_r²SCAN": {"supercell_vectors_Å": [[0.0, 11.485, 0.0], [-11.485, 0.0, 0.0], [0.0, 0.0, 11.485]], "the_16_nearest_atoms_from_the_guest_by_charge_Å": {"0": [["As", -1.52, 1.3, 1.26], ["As", 1.3, -1.52, 1.26], ["As", 1.29, 1.29, -1.52], ["Sb", -1.44, -1.44, -1.47], ["Al", -0.03, 2.71, 2.67], ["Al", 2.71, -0.03, 2.67], ["Al", 2.71, 2.71, -0.09], ["Al", -0.07, -2.95, 2.76], ["Al", -2.95, -0.08, 2.76], ["Al", -0.07, 2.78, -2.97], ["Al", -2.95, 2.8, -0.12], ["Al", 2.8, -2.95, -0.12], ["Al", 2.78, -0.07, -2.97], ["Al", -2.99, -2.99, -0.03], ["Al", 0.03, -2.98, -3.02], ["Al", -2.98, 0.03, -3.02]], "-1": [["As", 1.34, -1.48, 1.32], ["As", -1.48, 1.34, 1.32], ["As", 1.32, 1.32, -1.49], ["Sb", -1.45, -1.45, -1.48], ["Al", -0.03, 2.73, 2.71], ["Al", 2.73, -0.03, 2.71], ["Al", 2.73, 2.73, -0.06], ["Al", -0.05, -2.92, 2.77], ["Al", -2.92, -0.05, 2.77], ["Al", 2.79, -2.92, -0.07], ["Al", -2.92, 2.79, -0.07], ["Al", -0.05, 2.78, -2.93], ["Al", 2.78, -0.05, -2.93], ["Al", -2.97, -2.97, -0.05], ["Al", -0.02, -2.98, -3.0], ["Al", -2.98, -0.02, -3.0]]}}}, "notes": {"on all the methods": ["Charges from +2 to −2 were calculated, in a supercell of 64 atoms whose images lie 11.5 Å apart. There, at one mean-value k-point, away from Γ, VASP relaxed 82 defect structures with PBEsol, and then, with r²SCAN, the best at each charge that the defect held. A relaxation stops, often at its first step in the second functional, once it is predicted to gain under 4 meV more in the first or 8 meV in the second (16 after its first step), and that gain is counted. One that runs out of steps may have up to 50 meV left. The size correction (after Kumagai and Oba) uses a static permittivity of 10.5. Of the structures in PBEsol, 28 began from random distortions on the reported site, at charges of +2, +1, 0, −1 and −2. Where PBEsol left other forms near the best there, the lowest few were relaxed in r²SCAN too. That stage found no clearly lower state that is counted. Each of two sites of Al had its own search through the charges. The numbers here are for the site Al1, on which the defect costs least in r²SCAN, to within 0.1 eV, in mid-gap.", "The levels on the other site are only for information, and are from r²SCAN's energies in the first supercell, counted from HSE06's valence-band top. On Al2 it costs 0.03 eV more in mid-gap, and has (0/−1) at 0.02 eV.", "An electron that might trap itself beside it wasn't sought.", "Only the nearest neighbours are listed, so longer bonds may be left out.", "An element's sites are numbered in the order in which the structure lists them.", "Every value leaves out spin–orbit coupling, which in r²SCAN narrows the host's gap by 0.13 eV (9%).", "The host was relaxed with its symmetry kept. On a coarser k-mesh that both codes took, VASP's gap with the supercell's PAW files differs from our DFT code's in HSE06 by +0.020 eV (+1.2%), and in DD-RSH-CAM by +0.085 eV (+4.8%). The conduction-band bottom is set by our DFT code's gap, so depths below it from VASP's cells would change by as much against VASP's own.", "DD-RSH-CAM's share of exact exchange comes from the electronic permittivity in r²SCAN, and wasn't made self-consistent. Fitted to the screening in the random-phase approximation on r²SCAN's bands, its inverse range is 1.18 Å⁻¹.", "The search can still miss a lower structure. In 91 settled defects of a random sample, twelve further random starting structures at each charge that they held lowered the least energy at some Fermi level by over 0.1 eV in 11, in r²SCAN's first supercell. The median of those falls was 0.4 eV (17% of the gap), and the largest 1.9 eV. Counting unstable charges too, 27 of 424 states fell by over 0.1 eV. This record's values include no such further random structures.", "To scale any error here, 0.1 eV is 6% of this crystal's gap in HSE06. The tests and other runs of ours that the methods' notes cite mostly used earlier builds of the programs."], "on r²SCAN": ["Aligned by the mean electrostatic potential, HSE06's valence-band top lies 0.25 eV below r²SCAN's, and its conduction-band bottom 0.03 eV above r²SCAN's, whose gap is 1.37 eV with the supercell's settings. Unless it is said below, a deep level stays put while those edges move, so its depth changes by that edge's shift.", "With r²SCAN, VASP also relaxed the states that are stable or nearly so in a larger supercell, of 128 atoms whose images lie 16.2 Å apart, and corrected them likewise. That changed their energies by +0.10 eV at +2, +0.10 eV at 0 and +0.02 eV at −1. In that cell they and the perfect crystal were last relaxed with four k-points in place of one, which by itself changed their energies by up to 0.06 eV. The results include those changes, while the structures and the relaxation that follows a capture are the first cell's. Any other charge takes the change of the nearest one that was repeated. Counting from the valence-band top, the first cell alone gave (0/−1) at 0.85 eV.", "No positive state was found to be stable in the gap (though the crossing (+2/0) lies only 0.07 eV inside the valence band).", "At a charge of 0, with two unpaired electrons and 87% of the atoms' spin on one Co, it has 3 As at 2.36 Å and 1 Sb at 2.51 Å, where Al had 3 As at 2.46 Å and 1 Sb at 2.59 Å. At a charge of −1, with three unpaired electrons and 90% of the atoms' spin on one Co, it has 3 As at 2.39 Å and 1 Sb at 2.53 Å, where Al had 3 As at 2.46 Å and 1 Sb at 2.59 Å.", "These energies put the crystal 20 meV per atom above its competing phases of other formulas, which is within the functional's error, so it is taken as level with them, which narrows the chemical potentials' range or fixes them.", "At a charge of 0 the defect can capture an electron from the conduction-band bottom, which frees 0.89 eV. The atoms then move, by 1.4 amu^½ Å in mass-weighted distance, and give 0.15 eV to phonons, so the emission peaks at 0.74 eV. Of that relaxation, 0.03 eV is the correction for the cell's size, mostly for the ions' polarisation beyond it. The motion and its forces are only those within the cell. By the forces that set off that motion, the phonons' mean energy is 37 meV, and so the Huang–Rhys factor is 4.1. That makes the band 0.17 eV wide at half its height in the cold, and 0.22 eV at 300 K. The two states' parabolas cross 0.91 eV up, which is the classical barrier to capture without light. Any error in HSE06's gap passes into these energies. Stiff modes rule the phonons' mean energy, so the Huang–Rhys factor is a lower bound. This isn't the light of a transition within Co's own d or f shells, which wasn't calculated. In our tests of an earlier version of this method in GaN, emission peaks were 0.15 to 0.9 eV too low, or 4 to 26% of its gap.", "Where Co has a partly filled d or f shell, its levels are less sure, since r²SCAN misplaces such a shell.", "These further numbers aren't settled. A state at a charge of +1 isn't counted, since a carrier is too loosely held for this method to be trusted on its energy. If it is counted, then by r²SCAN's own states, at +2, +1, 0, −1 and −2, (+1/0) lies 0.02 eV above the valence-band top. A carrier in a wide orbital is counted from its band edge there, and moves with it from r²SCAN to HSE06. The energy of so spread a hole depends on the cell. At its one k-point, the perfect crystal's highest filled level lies 0.14 eV below the valence-band top.", "The chemical potentials rest on energies at 0 K in r²SCAN, by our DFT code, of the elements, the host and any competing phases, each relaxed within its symmetry and searched for lower magnetic states in small cells. Those phases were picked from lists of known and predicted crystals by earlier calculations and learned potentials' estimates, so one may have been missed. Unmeasured cells that seem to be only the host with a little of the guest weren't counted."], "on HSE06": ["Our DFT code then relaxed the perfect cell and six of the defect's structures in HSE06, on the same lattice. The perfect cell's atoms moved by up to 0.01 Å, which gained 0.00 eV, and the defect's structures were given the same moves beforehand. The valence-band top and the gap of 1.66 eV are HSE06's by our DFT code for the crystal's own cell, whose atoms were relaxed likewise, but on a k-mesh and with its symmetry kept. That widened the gap by 0.01 eV.", "At each structure's end our DFT code searched for a lower electronic state, with the net spin free. The atoms were held in that search, so it can miss a state that is lower only once they have moved. At a charge of +2 it found a state 0.41 eV lower, with a net moment of 0.0 μB, which isn't counted, since a carrier is in a band or a wide orbital there, which gains too much by exchange with itself in so small a cell.", "With r²SCAN, VASP also relaxed the states that are stable or nearly so in a larger supercell, of 128 atoms whose images lie 16.2 Å apart, and corrected them likewise. That changed their energies by +0.10 eV at +2, +0.10 eV at 0 and +0.02 eV at −1. In that cell they and the perfect crystal were last relaxed with four k-points in place of one, which by itself changed their energies by up to 0.06 eV. HSE06 wasn't run in that cell, and its energies at those charges are given the same changes. Any other charge takes the change of the nearest one that was repeated.", "As the Fermi level rises through the gap, the defect's charge goes from 0 to −1. (0/−1) lies 0.49 eV above the valence-band top and 1.17 eV below the conduction-band bottom. No positive state was found to be stable in the gap.", "Counting from the valence-band top, the study from r²SCAN's energies, in HSE06's gap of 1.65 eV on r²SCAN's structure, has (0/−1) at 0.76 eV.", "At a charge of 0, with two unpaired electrons and 80% of the atoms' spin on one Co, it has 3 As at 2.42 Å and 1 Sb at 2.60 Å, where Al had 3 As at 2.46 Å and 1 Sb at 2.58 Å. At a charge of −1, with three unpaired electrons and 84% of the atoms' spin on one Co, it has 3 As at 2.44 Å and 1 Sb at 2.55 Å, where Al had 3 As at 2.46 Å and 1 Sb at 2.58 Å.", "The defect's own relaxation in HSE06 gained 0.02 eV at +2, 0.08 eV at 0, 0.04 eV at −1 and 0.04 eV at −2.", "At a charge of 0 the defect can capture an electron from the conduction-band bottom, which frees 1.17 eV. The atoms then move, by 1.3 amu^½ Å in mass-weighted distance, and give 0.14 eV to phonons, so the emission peaks at 1.03 eV. Of that relaxation, 0.03 eV is the correction for the cell's size, mostly for the ions' polarisation beyond it. The motion and its forces are only those within the cell. By the forces that set off that motion, the phonons' mean energy is 37 meV, and so the Huang–Rhys factor is 3.7. That makes the band 0.17 eV wide at half its height in the cold, and 0.21 eV at 300 K. The two states' parabolas cross 2.0 eV up, which is the classical barrier to capture without light. Any error in HSE06's gap passes into these energies. Stiff modes rule the phonons' mean energy, so the Huang–Rhys factor is a lower bound. This isn't the light of a transition within Co's own d or f shells, which wasn't calculated. This hybrid's light, as it's calculated here, wasn't checked against measurement.", "Where Co has a partly filled d or f shell, its levels are less sure, since its starting structures and spins come from semilocal functionals, and a hybrid too can misplace such a shell.", "These further numbers aren't settled. A state at a charge of +1 isn't counted, since a carrier is held only weakly or loosely, and a distortion that wasn't calculated might trap it. If it is counted, then by HSE06's own states, at +2, +1, 0, −1 and −2, (+1/0) lies 0.02 eV above the valence-band top. The energy of so spread a hole depends on the cell. At its one k-point, the perfect crystal's highest filled level lies 0.19 eV below the valence-band top, and the hole gains up to 0.09 eV by exchange with itself."], "on DD-RSH-CAM": ["Our DFT code then relaxed the perfect cell and six of the defect's structures in DD-RSH-CAM, on the same lattice. The perfect cell's atoms moved by up to 0.01 Å, which gained 0.00 eV, and the defect's structures were given the same moves beforehand. The valence-band top and the gap of 1.78 eV are DD-RSH-CAM's by our DFT code for the crystal's own cell, whose atoms were relaxed likewise, but on a k-mesh and with its symmetry kept. That hardly changed the gap. DD-RSH-CAM's share of exact exchange falls from 100% at short range to 12% at long range, which is the inverse of the crystal's electronic permittivity, and is half way between at 0.4 Å.", "At each structure's end our DFT code searched for a lower electronic state, with the net spin free. The atoms were held in that search, so it can miss a state that is lower only once they have moved. At a charge of −2 it found a state 0.61 eV lower, with a net moment of 2.0 μB, which isn't counted, since a carrier is in a band or a wide orbital there, which gains too much by exchange with itself in so small a cell.", "With r²SCAN, VASP also relaxed the states that are stable or nearly so in a larger supercell, of 128 atoms whose images lie 16.2 Å apart, and corrected them likewise. That changed their energies by +0.10 eV at +2, +0.10 eV at 0 and +0.02 eV at −1. In that cell they and the perfect crystal were last relaxed with four k-points in place of one, which by itself changed their energies by up to 0.06 eV. DD-RSH-CAM wasn't run in that cell, and its energies at those charges are given the same changes. Any other charge takes the change of the nearest one that was repeated.", "As the Fermi level rises through the gap, the defect's charge goes from 0 to −1. (0/−1) lies 0.49 eV above the valence-band top and 1.29 eV below the conduction-band bottom. No positive state was found to be stable in the gap.", "Counting from the valence-band top, the study from r²SCAN's energies, in HSE06's gap of 1.7 eV, has (0/−1) at 0.76 eV. That puts (0/−1) 0.89 eV below HSE06's conduction-band bottom.", "At a charge of 0, with two unpaired electrons and 78% of the atoms' spin on one Co, it has 3 As at 2.48 Å and 1 Sb at 2.70 Å, where Al had 3 As at 2.46 Å and 1 Sb at 2.58 Å. At a charge of −1, with three unpaired electrons and 94% of the atoms' spin on one Co, it has 3 As at 2.49 Å and 1 Sb at 2.61 Å, where Al had 3 As at 2.46 Å and 1 Sb at 2.58 Å.", "In DD-RSH-CAM some of the charge is in a band at a charge of +2, so that state is left out.", "The defect's own relaxation in DD-RSH-CAM gained 0.31 eV at 0, 0.17 eV at −1 and 0.10 eV at −2. At a charge of 0 a carrier has a wide orbital, which in so small a cell gains up to 0.19 eV too much by exchange with itself, so it may be bound that much less.", "The following capture's numbers are only for information, and aren't settled, since a carrier has a wide orbital, which so small a cell confines. At a charge of 0 the defect can capture an electron from the conduction-band bottom, which frees 1.29 eV. The atoms then move, by 1.4 amu^½ Å in mass-weighted distance, and give 0.14 eV to phonons, so the emission peaks at 1.15 eV. Of that relaxation, 0.02 eV is the correction for the cell's size, mostly for the ions' polarisation beyond it. The motion and its forces are only those within the cell. By the forces that set off that motion, the phonons' mean energy is 34 meV, and so the Huang–Rhys factor is 4.1. That makes the band 0.16 eV wide at half its height in the cold, and 0.21 eV at 300 K. The two states' parabolas cross 2.4 eV up, which is the classical barrier to capture without light. Any error in DD-RSH-CAM's gap passes into these energies.", "Where Co has a partly filled d or f shell, its levels are less sure, since its starting structures and spins come from semilocal functionals, and a hybrid too can misplace such a shell.", "These further numbers aren't settled. A state at a charge of +1 isn't counted, since a carrier is held only weakly or loosely, and a distortion that wasn't calculated might trap it. If it is counted, then by DD-RSH-CAM's own states, at +2, +1, 0, −1 and −2, (+1/0) lies 0.08 eV above the valence-band top. The energy of so spread a hole depends on the cell. At its one k-point, the perfect crystal's highest filled level lies 0.19 eV below the valence-band top, and the hole gains up to 0.19 eV by exchange with itself."]}, "run_times": ["HSE06 single point, with a search for lower states, in our DFT code, 2 runs (64 atoms): 432 to 538 s each on 8 vCPUs (AMD EPYC, Intel Xeon).", "HSE06 relaxation, with a search for lower states, in our DFT code, 7 runs (64 atoms): 186 to 3,889 s each on 8 vCPUs (AMD EPYC, Intel Xeon).", "HSE06 band edges of the host in our DFT code, 2 runs (16 atoms): 21 to 51 s each on 16 vCPUs (AMD EPYC, Intel Xeon).", "HSE06 relaxation of the host's own cell in our DFT code (16 atoms): 30 s on 8 vCPUs (AMD EPYC).", "DD-RSH-CAM single point, with a search for lower states, in our DFT code, 2 runs (64 atoms): 386 to 1,549 s each on 8 vCPUs (AMD EPYC, Intel Xeon).", "DD-RSH-CAM relaxation, with a search for lower states, in our DFT code, 7 runs (64 atoms): 284 to 8,130 s each on 8 vCPUs (AMD EPYC, Intel Xeon).", "DD-RSH-CAM band edges of the host in our DFT code (16 atoms): 75 s on 16 vCPUs (Intel Xeon).", "DD-RSH-CAM relaxation of the host's own cell in our DFT code (16 atoms): 45 s on 8 vCPUs (AMD EPYC).", "HSE06 single point of a reference in our DFT code, 2 runs (1 to 2 atoms): 7 to 239 s each on 8 vCPUs (AMD EPYC).", "r²SCAN single point, with a search for lower states, in our DFT code, 3 runs (64 atoms): 108 to 460 s each on 8 vCPUs (Intel Xeon).", "r²SCAN single point of a reference in our DFT code, 2 runs (1 to 2 atoms): 3 to 28 s each on 8 vCPUs (AMD EPYC)."]}